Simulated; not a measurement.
{"formula": "ThIrIn5", "space_group": "P4/mmm", "property": "electric field gradients and quadrupole couplings", "method": {"name": "r²SCAN", "program": "dft", "known_error": "These runs use's own PAW data, which differ from the ground state's."}, "notes": ["The gradients are for atoms at rest. Vzz is the tensor's principal value of largest size. A coupling is the size of eQVzz/h, for the isotope's tabulated quadrupole moment Q (Stone, IAEA, INDC(NDS)-0833, 2021). A site's number counts its element's sites in the structure's order.", "Spin–orbit coupling is left out, which can move the gradients at and beside Th, Ir and In. In our tests it moved some heavy elements' by next to nothing, and Bi's in Bi₂Se₃ by over half.", "At Th, In1 and In2, a coarser mesh of k-points may change the gradient by up to a quarter, or by 0.04 × 10²¹ V/m² where it is small.", "We haven't compared a gradient at Th with measurement, so the known error doesn't cover it."], "caution": "Some of these results are doubtful; see the notes after them.", "values": {"sites": {"Th": {"Vzz_1e21_V_per_m2": -4.33, "asymmetry": 0.0, "isotope": "229Th", "quadrupole_coupling_size_MHz": 326, "highest_NQR_line_MHz": 97.7}, "Ir": {"Vzz_1e21_V_per_m2": 1.43, "asymmetry": 0.0, "Vzz_axis": "along c", "isotope": "191Ir", "quadrupole_coupling_size_MHz": 28.2, "highest_NQR_line_MHz": 14.1}, "In1": {"Vzz_1e21_V_per_m2": 10.1, "asymmetry": 0.0, "isotope": "115In", "quadrupole_coupling_size_MHz": 188, "highest_NQR_line_MHz": 31.3}, "In2": {"Vzz_1e21_V_per_m2": 25.0, "asymmetry": 0.32, "isotope": "115In", "quadrupole_coupling_size_MHz": 466, "highest_NQR_line_MHz": 77.0}}}, "structure": {"cell": {"a": 4.712, "c": 7.53}, "sites": [["Th", "1a", 0, 0, 0], ["Ir", "1b", 0, 0, 0.5], ["In", "1c", 0.5, 0.5, 0], ["In", "4i", 0, 0.5, 0.3055]], "relaxed_in": "r²SCAN", "starting_structure": "a calculated one from the Alexandria database"}, "ground_state": {"method": "r²SCAN", "program": "dft", "energy_above_hull_meV_per_atom": 0, "magnetic_order": "none"}, "notes_on_the_results": {"notes": ["At Ir, a coarser mesh of k-points changes the gradient by 10%.", "By Löwdin's projections in the DFT code, Ir's d orbitals hold 8.20 electrons, and dxy + dx²−y² − (dxz + dyz)/2 − dz² is 0.00, with z along the axis of Vzz. These counts move charge from anions to cations, so they compare only between sites with like neighbours, and to about 0.03 electron. A positive imbalance makes Vzz more positive, but uneven p orbitals, which aren't counted, often outweigh it.", "The gradient at Ir is less sure than the known error says."]}, "run_times": {"this_property": ["r²SCAN single point with electric field gradients (7 atoms, 2,366 k-points): 63 s on 4 vCPUs (Intel Xeon).", "r²SCAN single point with electric field gradients on a coarser k-mesh as a check (7 atoms, 1,210 k-points): 54 s on 4 vCPUs (Intel Xeon).", "r²SCAN single point (7 atoms, 512 k-points): 28 s on 4 vCPUs (Intel Xeon).", "Together these used 9.7 vCPU-minutes."]}}